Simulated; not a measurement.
{"formula": "Ba2GeP2", "space_group": "P2_1/c", "property": "Seebeck coefficient against doping and temperature", "of": {"carriers": "holes"}, "method": {"name": "Boltzmann equation at a constant relaxation time, on HSE06's bands with spin–orbit coupling, as our own script fitted them to its levels and r²SCAN's", "program": "The DFT code and BoltzTraP2 26.3.1", "known_error": "In our tests on 16 doped crystals with gaps under 1 eV in r²SCAN, it missed 66 measured coefficients by 20 μV/K in the median, and nine in ten by under 70. Our checks add no k-points between the lines that a note describes, so a value can occasionally be off by several times what they show, above all where many bands cross near an edge, as in a supercell."}, "notes": ["Each mass is that of one parabolic band with as many holes and the same conductivity or Seebeck coefficient. Those are of the holes alone, and count the undoped crystal's own among them.", "The values without an axis are for grains of all orientations side by side. In so low a symmetry the axes are the conductivity's principal ones, which are found anew at each doping and temperature.", "While one sign of carrier conducts, the coefficient depends on how the relaxation time changes with energy, and not on its length. The second set of values has scattering in proportion to the density of states, which in doped crystals missed measurements by more, nearly always falling short, and sometimes had the wrong sign.", "The highest power factor is sought among the dopings of 10¹⁷ to 10²¹ per cm³ that give the coefficient the carriers' own sign, and leave the Fermi level within 0.5 eV of the gap.", "Doping only moves the Fermi level in the static crystal's bands, which is crude at 10²¹ per cm³. Phonon drag and polarons are left out, and whether the crystal can be so doped or so heated isn't calculated."], "caution": "Some of these results are doubtful; see the notes after them.", "structure": {"cell": {"a": 8.561, "b": 9.536, "c": 7.493, "beta": 105.97}, "sites": [["Ba", "4e", 0.0077, 0.1427, 0.2611], ["Ba", "4e", 0.4805, 0.6628, 0.0993], ["Ge", "4e", 0.357, 0.0296, 0.9737], ["P", "4e", 0.2369, 0.5988, 0.6582], ["P", "4e", 0.2446, 0.096, 0.6726]], "relaxed_in": "r²SCAN+rVV10", "starting_structure": "a calculated one from the Materials Project"}, "values": {"net_doping_per_cm3": [1e+18, 1e+19, 1e+20, 1e+21], "seebeck_coefficient_microvolt_per_K": {"300 K": [541, 346, 175, 64], "600 K": [657, 460, 268, 102], "900 K": [196, 495, 310, 121]}, "seebeck_coefficient_with_scattering_by_density_of_states_microvolt_per_K": {"300 K": [454, 260, 97, 25], "600 K": [567, 371, 184, 55], "900 K": [-31, 416, 243, 79]}, "seebeck_coefficient_by_axis_microvolt_per_K": {"best conducting": {"300 K": [535, 339, 163, 72], "600 K": [640, 443, 253, 116], "900 K": [148, 504, 318, 136]}, "second": {"300 K": [561, 366, 194, 54], "600 K": [678, 481, 286, 85], "900 K": [544, 493, 303, 103]}, "third": {"300 K": [512, 321, 177, 64], "600 K": [656, 462, 273, 92], "900 K": [-282, 460, 306, 107]}}, "conductivity_over_relaxation_time_1e18_per_ohm_m_s": {"300 K": [0.025, 0.25, 2.4, 17], "600 K": [0.02, 0.2, 1.9, 15], "900 K": [0.031, 0.16, 1.6, 13]}, "conductivity_over_relaxation_time_by_axis_1e18_per_ohm_m_s": {"best conducting": {"300 K": [0.043, 0.43, 3.9, 25], "600 K": [0.031, 0.3, 2.9, 23], "900 K": [0.045, 0.24, 2.3, 20]}, "second": {"300 K": [0.025, 0.25, 2.5, 20], "600 K": [0.024, 0.24, 2.4, 18], "900 K": [0.03, 0.21, 2.0, 15]}, "third": {"300 K": [0.0078, 0.075, 0.61, 5.7], "600 K": [0.0058, 0.058, 0.55, 4.6], "900 K": [0.017, 0.048, 0.45, 3.7]}}, "undoped_seebeck_coefficient_microvolt_per_K": {"600 K": -362, "900 K": -282}, "undoped_seebeck_coefficient_with_scattering_by_density_of_states_microvolt_per_K": {"600 K": -527, "900 K": -409}, "undoped_seebeck_coefficient_by_axis_microvolt_per_K": {"best conducting": {"600 K": -488, "900 K": -337}, "second": {"600 K": -771, "900 K": -568}, "third": {"600 K": 477, "900 K": 330}}, "undoped_conductivity_over_relaxation_time_1e18_per_ohm_m_s": {"600 K": 0.00083, "900 K": 0.032}, "undoped_conductivity_over_relaxation_time_by_axis_1e18_per_ohm_m_s": {"best conducting": {"600 K": 0.0013, "900 K": 0.051}, "second": {"600 K": 0.0007, "900 K": 0.028}, "third": {"600 K": 0.00053, "900 K": 0.018}}, "undoped_carriers_of_each_sign_per_cm3": {"600 K": 1.3e+16, "900 K": 5.7e+17}, "fermi_level_below_the_valence_band_top_eV": {"300 K": [-0.09, -0.03, 0.04, 0.18], "600 K": [-0.26, -0.14, -0.01, 0.16], "900 K": [-0.43, -0.27, -0.09, 0.13]}, "conductivity_mass_in_electron_masses": {"300 K": [1.1, 1.1, 1.2, 1.7], "600 K": [1.4, 1.4, 1.5, 1.9], "900 K": [1.7, 1.7, 1.8, 2.2]}, "seebeck_mass_in_electron_masses": {"300 K": [1.4, 1.5, 1.7, 2.2], "600 K": [1.8, 1.8, 1.8, 1.8], "900 K": [1.7, 1.7, 1.7, 1.5]}, "highest_power_factor_over_relaxation_time_1e10_W_per_m_K2_s": {"300 K": 8.4, "600 K": 19, "900 K": 23}, "doping_at_that_power_factor_per_cm3": {"300 K": 3e+20, "600 K": 4e+20, "900 K": 5e+20}, "seebeck_coefficient_at_that_power_factor_microvolt_per_K": {"300 K": 110, "600 K": 160, "900 K": 184}, "gap_of_these_bands_eV": 0.94}, "ground_state": {"method": "r²SCAN+rVV10", "program": "dft", "energy_above_hull_meV_per_atom": 0, "magnetic_order": "none"}, "notes_on_the_results": {"notes": ["The bands are r²SCAN's, corrected by a fit to HSE06's own levels at 36 k-points. Near the edges the fit misses a point that is left out of it by about 1 meV, on average.", "The bands have a gap of 0.94 eV, against a gap of 0.68 eV in r²SCAN with spin–orbit coupling. HSE06 was made self-consistent on a thin k-mesh, which can widen a narrow gap by about 0.05 eV.", "Within 0.3 eV of their top, the valence bands have maxima at Γ (one valley), at the zone-boundary point k = (0, 0.5, 0) (one valley, 0.08 eV lower) and at a point near k = (0.4, 0, −0.18) (2 valleys, 0.10 eV lower). Here k is in the reciprocal axes of the conventional cell. Valleys with a barrier of under 15 meV between them count as one. Where two bands cross, the interpolation can make the crossing look like a valley.", "The sums count the calculated bands' states within 1.2 eV of the band edges, with BoltzTraP2's limit on the Fermi function's argument (fd._FD_XMAX) set to 60. For the second set, our script finds the mean squared velocity at each energy in bins of 0.005 meV, on up to eight randomly shifted k-meshes.", "BoltzTraP2 interpolated the bands from 930 k-points that symmetry leaves distinct, and misses further points near the edges by about 2 meV. The crystal's lattice planes lie up to 9.5 Å apart, so each k-point near a band edge was put on a line of 12 across the zone, at right angles to those planes. As a check, the sums were repeated with lines of half as many, and with a Fourier series that is smoother from one line to the next, each time with other random shifts. That changes the given tables of Seebeck coefficients and conductivities by 3% or less, with a coefficient's size taken as at least 86 μV/K and at most 500.", "The undoped crystal's own electrons and holes change the coefficient by 10 μV/K or more up to 10¹⁹ per cm³ at 900 K, and the second set's often at heavier doping and lower temperature too. Those values hang on the gap, and on giving electrons and holes the same relaxation time.", "The undoped values hang on the gap, and the coefficient above all on the assumption that electrons and holes have the same relaxation time. At 600 K they hold only for a perfect crystal, since a real one's defects can outnumber so few carriers. At 300 K so few carriers cross the gap that they aren't given.", "The remaining notes are on the crystal's structure and ground state.", "At its size, the gap in r²SCAN+rVV10 is typically 20 to 40% too narrow, by our tests, and can be under half the real one."]}, "run_times": {"this_property": ["r²SCAN single point (20 atoms, 20 k-points): 18 s on 4 vCPUs (AMD EPYC).", "r²SCAN single point (20 atoms, 72 k-points): 11 s on 16 vCPUs (AMD EPYC).", "r²SCAN single point with band energies, 4 runs (20 atoms, 40 k-points): from 14 s (bands at 48 k-points) to 28 s (bands at 103 k-points) on 16 vCPUs (AMD EPYC), summing to 83 s.", "r²SCAN+SOC single point with band energies, 8 runs (20 atoms, 36 k-points): from 23 s (bands at 5 k-points) to 1.7 min (bands at 85 k-points) on 16 vCPUs (AMD EPYC), summing to 8.8 min.", "Gaussian-process model of a hybrid's correction to the bands, 3 runs: 2 s each on 4 vCPUs (Intel Xeon), summing to 6 s.", "HSE06+SOC single point with band energies, 3 runs (20 atoms, 8 k-points, light settings): from 2.1 min (bands at 9 k-points) to 2.2 min (bands at 12 k-points) on 32 vCPUs (AMD EPYC), summing to 6.4 min.", "r²SCAN+SOC single point with band energies, 7 runs (20 atoms, 36 k-points): from 80 s to 2.1 min (both of those: bands at 74 k-points) on 16 vCPUs (Intel Xeon), summing to 12 min.", "BoltzTraP2, band interpolation and Boltzmann transport, 3 runs (20 atoms, 12 bands): from 15 s to 27 s (both of those: 930 irreducible k-points) on 4 vCPUs (AMD EPYC), summing to 62 s.", "BoltzTraP2, band interpolation and search for valleys (20 atoms, 12 bands, 413 irreducible k-points): 8 s on 4 vCPUs (AMD EPYC).", "Together these used 9.5 vCPU-hours."]}}